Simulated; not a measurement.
{"formula": "In2HfF6", "space_group": "P-3m1", "property": "spin–orbit splittings at the band edges", "method": {"name": "r²SCAN with spin–orbit coupling", "program": "dft", "known_error": "In our tests on 11 semiconductors with no atom heavier than tellurium, r²SCAN's split-off energies were typically 5% under the measured ones (in Carrier and Wei, arXiv:cond-mat/0403409), while its gaps are usually too narrow, and its spin splittings have had only one test against measurement (Sakano et al., arXiv:1205.3005)."}, "notes": ["The bands, and so the gap, were made self-consistent with spin–orbit coupling, with no atom moved.", "The crystal has an inversion, which with time reversal keeps every level twofold, so no band's spins are split.", "The remaining notes are on the crystal's structure and ground state.", "The gap of a halide in r²SCAN+rVV10 is typically 25 to 35% too narrow, by our tests."], "caution": "The crystal's structure or ground state is in some doubt; see the notes after the results.", "values": {"r²SCAN_gap_without_the_coupling_eV": 3.44, "r²SCAN_gap_with_the_coupling_eV": 3.42, "valence_top_at": "Γ", "conduction_bottom_at": "K", "valence_spin_splitting_meV": 0, "valence_spin_splitting_coefficient_α_eV_Å": 0, "conduction_spin_splitting_meV": 0, "conduction_spin_splitting_coefficient_α_eV_Å": 0}, "structure": {"cell": {"a": 6.083, "c": 4.861}, "sites": [["In", "2d", "1/3", "2/3", 0.5746], ["Hf", "1a", 0, 0, 0], ["F", "6i", 0.1567, 0.8433, 0.234]], "relaxed_in": "r²SCAN+rVV10", "starting_structure": "a calculated one from the Alexandria database"}, "ground_state": {"method": "r²SCAN+rVV10", "program": "dft", "energy_above_hull_meV_per_atom": 69, "magnetic_order": "none"}, "notes_on_the_results": {"notes": ["Without the coupling, neither edge is a threefold level that lies clear of the other bands, so no split-off energy is given.", "The remaining notes are on the crystal's structure and ground state.", "Started from a learned potential's guess instead, DFT relaxes the crystal into another form, with space group P-3m1 and 20.07 Å³ per atom, which is 3 meV per atom lower.", "Another structure of this formula, one from Alexandria in space group C2/m, lies 6 meV per atom below the crystal."]}, "run_times": {"this_property": ["r²SCAN single point, 2 runs (9 atoms): 6 s (80 k-points) and 9 s (252 k-points) on 4 vCPUs (AMD EPYC).", "r²SCAN single point with band energies, 3 runs (9 atoms, 80 k-points): from 6 s (bands at 8 k-points) to 20 s (bands at 69 k-points) on 4 vCPUs (AMD EPYC), summing to 34 s.", "r²SCAN+SOC single point with band energies (9 atoms, 80 k-points, with a search for the band edges over many further k-points): 10 s on 16 vCPUs (AMD EPYC).", "Together these used 5.9 vCPU-minutes."]}}